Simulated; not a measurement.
{"formula": "Sr3MgPt8", "space_group": "R3m", "property": "plasma frequency and Fermi velocity", "method": {"name": "r²SCAN", "program": "The DFT code and BoltzTraP2 26.3.1", "known_error": "In our tests on 28 metals, its plasma frequencies missed the measured ones by 13% in the median and were mostly too high, most of all in the magnets Fe and FeSn, at 1.7 and 2.6 times the measured."}, "notes": ["BoltzTraP2 interpolated the bands from 98 irreducible k-points. The sums over the Fermi surface are at 300 K, without spin–orbit coupling. The plasma frequency is Drude's, unscreened. All electrons are taken to have one mean free path λ, which isn't calculated. Correlations that make electrons heavier are left out."], "values": {"plasma_frequency_eV": 3.99, "rms_fermi_velocity_1e5_m_per_s": 4.68, "resistivity_times_mean_free_path_1e-16_ohm_m2": 15.6, "lowest_plasma_frequency_eV": 3.96, "highest_plasma_frequency_eV": 4.0, "resistivity_times_mean_free_path_along_best_axis_1e-16_ohm_m2": 15.3, "resistivity_times_mean_free_path_along_worst_axis_1e-16_ohm_m2": 15.8}, "structure": {"cell": {"a": 5.464, "c": 26.777}, "sites": [["Sr", "3a", 0, 0, 0], ["Sr", "3a", 0, 0, 0.1265], ["Sr", "3a", 0, 0, 0.5043], ["Mg", "3a", 0, 0, 0.6287], ["Pt", "3a", 0, 0, 0.3134], ["Pt", "3a", 0, 0, 0.8141], ["Pt", "9b", 0.1655, 0.8345, 0.8995], ["Pt", "9b", 0.1687, 0.8313, 0.3951]], "relaxed_in": "r²SCAN", "starting_structure": "a calculated one from the Alexandria database"}, "ground_state": {"method": "r²SCAN", "program": "dft", "energy_above_hull_meV_per_atom": 34, "magnetic_order": "none"}, "notes_on_the_results": {"notes": ["The plasma frequency is 4.00 eV in the ab plane and 3.96 along c, with a root mean square of 3.99. On their own k-mesh, these sums have 0.53 states per eV and atom at the Fermi level.", "The resistivity times λ is 15.8 × 10⁻¹⁶ Ω m² in the ab plane and 15.3 along c, with a harmonic mean of 15.6."]}, "run_times": {"this_property": ["r²SCAN single point with band energies (12 atoms, 196 k-points, bands at 48 k-points): 34 s on 4 vCPUs (AMD EPYC).", "r²SCAN single point with band energies, 2 runs (12 atoms, 196 k-points): 23 s (bands at 98 k-points) and 46 s (bands at 320 k-points) on 16 vCPUs (AMD EPYC).", "BoltzTraP2, band interpolation and Boltzmann transport, 2 runs (12 atoms): 6 s (7 bands, 48 irreducible k-points) and 6 s (8 bands, 98 irreducible k-points) on 4 vCPUs (AMD EPYC).", "Together these used 21 vCPU-minutes."]}}